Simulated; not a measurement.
{"formula": "Ca5CdO6", "space_group": "C2/m", "property": "band gap under pressure", "method": {"name": "r²SCAN, from cells of slightly less and more volume with the shape and atoms relaxed, at 0 K", "program": "dft", "known_error": "In our tests of r²SCAN on nine mostly stiff crystals without moments, the gap's dE/d ln V was on average 1.0 eV from the measured one and its dE/dP 7 meV per GPa, though a soft crystal's error per GPa can be many times that."}, "notes": ["The remaining notes are on the crystal's structure and ground state.", "The gap in r²SCAN is typically 20 to 30% too narrow, by our tests."], "values": {"gap_slope_with_pressure_meV_per_GPa": 49.2, "gap_slope_with_log_volume_eV": -5.96, "least_direct_gap_slope_with_log_volume_eV": -7.07, "hydrostatic_bulk_modulus_GPa": 121}, "structure": {"cell": {"a": 5.851, "b": 10.13, "c": 5.848, "beta": 109.49}, "sites": [["Ca", "2a", 0, 0, 0], ["Ca", "4g", 0, 0.3351, 0], ["Ca", "4h", 0, 0.167, 0.5], ["Cd", "2d", 0, 0.5, 0.5], ["O", "4i", 0.2477, 0, 0.7521], ["O", "8j", 0.248, 0.168, 0.248]], "relaxed_in": "r²SCAN", "starting_structure": "a calculated one from the Open Quantum Materials Database"}, "ground_state": {"method": "r²SCAN", "program": "dft", "energy_above_hull_meV_per_atom": 0, "band_gap_eV": 3.86, "magnetic_order": "none"}, "notes_on_the_results": {"notes": ["With 2% less and more volume (steps of 0.02 in ln V), and the shape and atoms relaxed, the pressure changes by +2.53 and −2.32 GPa, which is a bulk modulus of 121 GPa. Each 1% of volume changes a by 0.33%, b by 0.34% and c by 0.33%, and the angles too.", "The r²SCAN gap changes by +119 meV when squeezed and by −119 meV when stretched, so dE/d ln V is −5.96 eV and dE/dP is 49.2 meV per GPa.", "The least direct gap changes by +142 meV when squeezed and by −141 meV when stretched, so its dE/d ln V is −7.07 eV and its dE/dP is 58.4 meV per GPa."]}, "run_times": {"this_property": ["r²SCAN relaxation in a fixed cell, 7 runs (12 atoms, 294 k-points): from 10 s (1 step) to 30 s (3 steps) on 16 vCPUs, summing to 2.2 min.", "r²SCAN single point with band energies, 3 runs (12 atoms, 4×4×4 k-mesh, bands at 75 k-points): 23 to 24 s each on 4 vCPUs (Intel Xeon), summing to 71 s.", "Together these used 40 vCPU-minutes."]}}